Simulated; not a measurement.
{"material": "amorphous Zn₀.₆Ti₀.₄O₁.₄ on GaN", "family": "amorphous insulators on GaN and silicon carbide", "design": {"channel": "GaN", "host": "Zn", "guest": "Ti", "share": 0.4, "nitrogen": 0}, "what": "one periodic stack of amorphous Zn₀.₆Ti₀.₄O₁.₄ and GaN(0001), with two interfaces", "formula": "Ga120Ti21Zn32H18N120O83", "method": "Quenched from the melt with the learned potential PET-MAD, and partly relaxed in r²SCAN with the channel's inner planes held. The barriers use this stack's line-up, HSE06 edges for the channel, and dielectric-dependent PBE0 edges for the vibrating glass. The channel is two mirrored halves, whose backs are capped with hydrogen and face each other across a gap.", "check_against_measurements": {"summary": "Barriers for holes were compared with 18 photoemission values from three groups, mostly of simple oxides on GaN. A change of insulator within one group's values was 0.63 eV off, against 1.03 eV for predicting no change, but among the metal oxides alone it was hardly better than predicting no change. Barriers for electrons failed the same check (1.6 eV off, no better than no change), and oxynitrides, the interface's own dipole and the other properties are unchecked.", "properties": {"barrier for holes": {"bar": "missed, with an error in a change of 0.63 eV, where 0.5 was allowed and predicting no change gives 1.03", "least_change_taken_as_resolved": "0.65 eV"}}, "failed": {"barrier for electrons": "an error in a change of 1.63 eV, against a bar of 0.50 and 1.60 for predicting no change"}}, "known_limit": "Against 12 measured cases on GaN and SiC, ten of this method's conduction edges were within about 0.8 eV, as often high as low. MgO's was about 3 eV too low, and that of an oxide of Al and Ti 1.5 eV too high. So a change in the barrier for electrons between insulators was no better than predicting none.", "caveats": ["By our own rule, a cell is partly crystallised if its cations' strongest Bragg peak is over half a perfect crystal's. Glassy ones have 0.15 to 0.4 of it, and some lie between.", "The hybrid's gaps of these glasses can miss those of real films by about 2 eV either way. Silica's is 9.9 eV against a measured 8.9 (Afanas'ev and Stesmans, 2000), and MgO's barriers on GaN are 2.3 eV for holes and 0.1 for electrons, against a measured 1.2 and 2.8 (Supardan and colleagues, 2019)."], "against_photoemission": "This very pair wasn't compared. In the check's ZnO on GaN, the barrier for holes is 0.71 eV below one group's measured value. This design may miss by another amount.", "quench_ps": 13.8, "partly_crystallised": false, "strongest_bragg_peak_of_the_cations": 0.158, "barriers_ev": {"electrons": 0.566, "holes": 1.079}, "r2scan_gap_at_one_k_point_ev": 2.233, "largest_force_left_ev_angstrom": 0.208, "structure_from_learned_potential": {"lattice_angstrom": [[9.567, 5.524, 0.0], [-9.567, 5.524, 0.0], [0.0, 0.0, 48.215]], "sites_fractional": [["Ga", 0.999, 0.5027, 0.581], ["Ga", 0.1682, 0.8373, 0.5817], ["Ga", 0.9926, 0.001, 0.5826], ["Ga", 0.1683, 0.3349, 0.5809], ["Ga", 0.3332, 0.6683, 0.5804], ["Ga", 0.331, 0.1657, 0.5831], ["Ga", 0.497, 0.5015, 0.5808], ["Ga", 0.6634, 0.8361, 0.581], ["Ga", 0.4972, 0.9986, 0.5819], ["Ga", 0.6606, 0.3325, 0.5835], ["Ga", 0.8331, 0.6693, 0.5795], ["Ga", 0.8331, 0.1723, 0.5842], ["N", 0.1657, 0.6693, 0.5684], ["N", 0.3327, 0.0017, 0.5685], ["N", 0.1642, 0.1649, 0.5689], ["N", 0.3322, 0.5016, 0.5673], ["N", 0.4979, 0.835, 0.5673], ["N", 0.4957, 0.3328, 0.5688], ["N", 0.6659, 0.6695, 0.5685], ["N", 0.8293, 0.0049, 0.5687], ["N", 0.6649, 0.168, 0.5699], ["N", 0.8291, 0.4982, 0.5686], ["N", 0.0005, 0.8374, 0.5687], ["N", 0.9997, 0.3356, 0.5694], ["Ga", 0.1667, 0.6672, 0.5279], ["Ga", 0.3335, 0.0005, 0.5282], ["Ga", 0.1667, 0.1661, 0.5285], ["Ga", 0.3332, 0.5001, 0.5275], ["Ga", 0.4999, 0.8339, 0.5276], ["Ga", 0.4994, 0.3326, 0.5284], ["Ga", 0.6662, 0.6672, 0.5278], ["Ga", 0.8331, 0.0012, 0.5284], ["Ga", 0.6668, 0.1669, 0.5289], ["Ga", 0.8322, 0.4988, 0.5281], ["Ga", 0.0007, 0.8347, 0.5281], ["Ga", 0.9996, 0.3329, 0.5284], ["N", 0.0, 0.5, 0.5148], ["N", 0.1667, 0.8333, 0.5148], ["N", 0.0, 0.0, 0.5148], ["N", 0.1667, 0.3333, 0.5148], ["N", 0.3333, 0.6667, 0.5148], ["N", 0.3333, 0.1667, 0.5148], ["N", 0.5, 0.5, 0.5148], ["N", 0.6667, 0.8333, 0.5148], ["N", 0.5, 0.0, 0.5148], ["N", 0.6667, 0.3333, 0.5148], ["N", 0.8333, 0.6667, 0.5148], ["N", 0.8333, 0.1667, 0.5148], ["Ga", 0.0, 0.5, 0.4742], ["Ga", 0.1667, 0.8333, 0.4742], ["Ga", 0.0, 0.0, 0.4742], ["Ga", 0.1667, 0.3333, 0.4742], ["Ga", 0.3333, 0.6667, 0.4742], ["Ga", 0.3333, 0.1667, 0.4742], ["Ga", 0.5, 0.5, 0.4742], ["Ga", 0.6667, 0.8333, 0.4742], ["Ga", 0.5, 0.0, 0.4742], ["Ga", 0.6667, 0.3333, 0.4742], ["Ga", 0.8333, 0.6667, 0.4742], ["Ga", 0.8333, 0.1667, 0.4742], ["N", 0.1667, 0.6667, 0.4609], ["N", 0.3333, 1.0, 0.4609], ["N", 0.1667, 0.1667, 0.4609], ["N", 0.3333, 0.5, 0.4609], ["N", 0.5, 0.8333, 0.4609], ["N", 0.5, 0.3333, 0.4609], ["N", 0.6667, 0.6667, 0.4609], ["N", 0.8333, 1.0, 0.4609], ["N", 0.6667, 0.1667, 0.4609], ["N", 0.8333, 0.5, 0.4609], ["N", 0.0, 0.8333, 0.4609], ["N", 1.0, 0.3333, 0.4609], ["Ga", 0.1667, 0.6667, 0.4203], ["Ga", 0.3333, 1.0, 0.4203], ["Ga", 0.1667, 0.1667, 0.4203], ["Ga", 0.3333, 0.5, 0.4203], ["Ga", 0.5, 0.8333, 0.4203], ["Ga", 0.5, 0.3333, 0.4203], ["Ga", 0.6667, 0.6667, 0.4203], ["Ga", 0.8333, 1.0, 0.4203], ["Ga", 0.6667, 0.1667, 0.4203], ["Ga", 0.8333, 0.5, 0.4203], ["Ga", 0.0, 0.8333, 0.4203], ["Ga", 1.0, 0.3333, 0.4203], ["N", 0.0, 0.5, 0.4071], ["N", 0.1667, 0.8333, 0.4071], ["N", 0.0, 0.0, 0.4071], ["N", 0.1667, 0.3333, 0.4071], ["N", 0.3333, 0.6667, 0.4071], ["N", 0.3333, 0.1667, 0.4071], ["N", 0.5, 0.5, 0.4071], ["N", 0.6667, 0.8333, 0.4071], ["N", 0.5, 0.0, 0.4071], ["N", 0.6667, 0.3333, 0.4071], ["N", 0.8333, 0.6667, 0.4071], ["N", 0.8333, 0.1667, 0.4071], ["Ga", 0.0, 0.5, 0.3665], ["Ga", 0.1667, 0.8333, 0.3665], ["Ga", 0.0, 0.0, 0.3665], ["Ga", 0.1667, 0.3333, 0.3665], ["Ga", 0.3333, 0.6667, 0.3665], ["Ga", 0.3333, 0.1667, 0.3665], ["Ga", 0.5, 0.5, 0.3665], ["Ga", 0.6667, 0.8333, 0.3665], ["Ga", 0.5, 0.0, 0.3665], ["Ga", 0.6667, 0.3333, 0.3665], ["Ga", 0.8333, 0.6667, 0.3665], ["Ga", 0.8333, 0.1667, 0.3665], ["N", 0.1667, 0.6667, 0.3532], ["N", 0.3333, 1.0, 0.3532], ["N", 0.1667, 0.1667, 0.3532], ["N", 0.3333, 0.5, 0.3532], ["N", 0.5, 0.8333, 0.3532], ["N", 0.5, 0.3333, 0.3532], ["N", 0.6667, 0.6667, 0.3532], ["N", 0.8333, 1.0, 0.3532], ["N", 0.6667, 0.1667, 0.3532], ["N", 0.8333, 0.5, 0.3532], ["N", 0.0, 0.8333, 0.3532], ["N", 1.0, 0.3333, 0.3532], ["H", 0.3333, 1.0, 0.332], ["H", 0.1667, 0.1667, 0.332], ["H", 0.3333, 0.5, 0.332], ["H", 0.5, 0.8333, 0.332], ["H", 0.6667, 0.6667, 0.332], ["H", 0.6667, 0.1667, 0.332], ["H", 0.8333, 0.5, 0.332], ["H", 0.0, 0.8333, 0.332], ["H", 1.0, 0.3333, 0.332], ["Ga", 0.0016, 0.5032, 0.0004], ["Ga", 0.1731, 0.8401, 0.001], ["Ga", 0.0006, 0.0012, 0.0003], ["Ga", 0.1706, 0.3356, 0.0019], ["Ga", 0.3339, 0.668, 0.0018], ["Ga", 0.3363, 0.1696, 0.9997], ["Ga", 0.5004, 0.5017, 0.9983], ["Ga", 0.6668, 0.8378, 0.9993], ["Ga", 0.5055, 0.0082, 0.9998], ["Ga", 0.6696, 0.3385, 0.9991], ["Ga", 0.8353, 0.6706, 0.9998], ["Ga", 0.8389, 0.1734, 0.9966], ["N", 0.1691, 0.6702, 0.0139], ["N", 0.3398, 0.007, 0.0137], ["N", 0.1682, 0.1667, 0.0134], ["N", 0.3366, 0.5016, 0.0139], ["N", 0.501, 0.8386, 0.013], ["N", 0.5008, 0.3366, 0.0126], ["N", 0.6664, 0.6692, 0.0123], ["N", 0.8351, 0.0054, 0.0122], ["N", 0.6732, 0.1726, 0.0124], ["N", 0.8348, 0.5045, 0.0134], ["N", 0.0015, 0.8361, 0.0134], ["N", 0.0031, 0.3357, 0.013], ["Ga", 0.1667, 0.6669, 0.0541], ["Ga", 0.3346, 0.0012, 0.0539], ["Ga", 0.167, 0.1662, 0.0539], ["Ga", 0.3344, 0.5001, 0.0541], ["Ga", 0.5007, 0.8346, 0.0537], ["Ga", 0.5003, 0.3339, 0.0533], ["Ga", 0.6664, 0.6668, 0.0532], ["Ga", 0.8335, 0.0014, 0.0531], ["Ga", 0.6683, 0.1678, 0.0531], ["Ga", 0.8333, 0.5005, 0.0537], ["Ga", 0.9999, 0.8335, 0.0538], ["Ga", 0.9995, 0.333, 0.0535], ["N", 0.0, 0.5, 0.0671], ["N", 0.1667, 0.8333, 0.0671], ["N", 0.0, 0.0, 0.0671], ["N", 0.1667, 0.3333, 0.0671], ["N", 0.3333, 0.6667, 0.0671], ["N", 0.3333, 0.1667, 0.0671], ["N", 0.5, 0.5, 0.0671], ["N", 0.6667, 0.8333, 0.0671], ["N", 0.5, 0.0, 0.0671], ["N", 0.6667, 0.3333, 0.0671], ["N", 0.8333, 0.6667, 0.0671], ["N", 0.8333, 0.1667, 0.0671], ["Ga", 0.0, 0.5, 0.1077], ["Ga", 0.1667, 0.8333, 0.1077], ["Ga", 0.0, 0.0, 0.1077], ["Ga", 0.1667, 0.3333, 0.1077], ["Ga", 0.3333, 0.6667, 0.1077], ["Ga", 0.3333, 0.1667, 0.1077], ["Ga", 0.5, 0.5, 0.1077], ["Ga", 0.6667, 0.8333, 0.1077], ["Ga", 0.5, 0.0, 0.1077], ["Ga", 0.6667, 0.3333, 0.1077], ["Ga", 0.8333, 0.6667, 0.1077], ["Ga", 0.8333, 0.1667, 0.1077], ["N", 0.1667, 0.6667, 0.121], ["N", 0.3333, 1.0, 0.121], ["N", 0.1667, 0.1667, 0.121], ["N", 0.3333, 0.5, 0.121], ["N", 0.5, 0.8333, 0.121], ["N", 0.5, 0.3333, 0.121], ["N", 0.6667, 0.6667, 0.121], ["N", 0.8333, 1.0, 0.121], ["N", 0.6667, 0.1667, 0.121], ["N", 0.8333, 0.5, 0.121], ["N", 0.0, 0.8333, 0.121], ["N", 1.0, 0.3333, 0.121], ["Ga", 0.1667, 0.6667, 0.1616], ["Ga", 0.3333, 1.0, 0.1616], ["Ga", 0.1667, 0.1667, 0.1616], ["Ga", 0.3333, 0.5, 0.1616], ["Ga", 0.5, 0.8333, 0.1616], ["Ga", 0.5, 0.3333, 0.1616], ["Ga", 0.6667, 0.6667, 0.1616], ["Ga", 0.8333, 1.0, 0.1616], ["Ga", 0.6667, 0.1667, 0.1616], ["Ga", 0.8333, 0.5, 0.1616], ["Ga", 0.0, 0.8333, 0.1616], ["Ga", 1.0, 0.3333, 0.1616], ["N", 0.0, 0.5, 0.1749], ["N", 0.1667, 0.8333, 0.1749], ["N", 0.0, 0.0, 0.1749], ["N", 0.1667, 0.3333, 0.1749], ["N", 0.3333, 0.6667, 0.1749], ["N", 0.3333, 0.1667, 0.1749], ["N", 0.5, 0.5, 0.1749], ["N", 0.6667, 0.8333, 0.1749], ["N", 0.5, 0.0, 0.1749], ["N", 0.6667, 0.3333, 0.1749], ["N", 0.8333, 0.6667, 0.1749], ["N", 0.8333, 0.1667, 0.1749], ["Ga", 0.0, 0.5, 0.2155], ["Ga", 0.1667, 0.8333, 0.2155], ["Ga", 0.0, 0.0, 0.2155], ["Ga", 0.1667, 0.3333, 0.2155], ["Ga", 0.3333, 0.6667, 0.2155], ["Ga", 0.3333, 0.1667, 0.2155], ["Ga", 0.5, 0.5, 0.2155], ["Ga", 0.6667, 0.8333, 0.2155], ["Ga", 0.5, 0.0, 0.2155], ["Ga", 0.6667, 0.3333, 0.2155], ["Ga", 0.8333, 0.6667, 0.2155], ["Ga", 0.8333, 0.1667, 0.2155], ["N", 0.1667, 0.6667, 0.2287], ["N", 0.3333, 1.0, 0.2287], ["N", 0.1667, 0.1667, 0.2287], ["N", 0.3333, 0.5, 0.2287], ["N", 0.5, 0.8333, 0.2287], ["N", 0.5, 0.3333, 0.2287], ["N", 0.6667, 0.6667, 0.2287], ["N", 0.8333, 1.0, 0.2287], ["N", 0.6667, 0.1667, 0.2287], ["N", 0.8333, 0.5, 0.2287], ["N", 0.0, 0.8333, 0.2287], ["N", 1.0, 0.3333, 0.2287], ["H", 0.3333, 1.0, 0.2499], ["H", 0.1667, 0.1667, 0.2499], ["H", 0.3333, 0.5, 0.2499], ["H", 0.5, 0.8333, 0.2499], ["H", 0.6667, 0.6667, 0.2499], ["H", 0.6667, 0.1667, 0.2499], ["H", 0.8333, 0.5, 0.2499], ["H", 0.0, 0.8333, 0.2499], ["H", 1.0, 0.3333, 0.2499], ["Zn", 0.1811, 0.3226, 0.6868], ["Ti", 0.131, 0.0347, 0.7002], ["O", 0.6824, 0.2564, 0.7802], ["Zn", 0.609, 0.9999, 0.7016], ["O", 0.0682, 0.8516, 0.7171], ["O", 0.4951, 0.4959, 0.9589], ["Ti", 0.9541, 0.8591, 0.7793], ["Zn", 0.4699, 0.1643, 0.706], ["O", 0.6408, 0.456, 0.6722], ["O", 0.8395, 0.6805, 0.9607], ["O", 0.0441, 0.5373, 0.8229], ["O", 0.4901, 0.8964, 0.774], ["O", 0.6589, 0.3083, 0.7207], ["Zn", 0.1189, 0.7196, 0.8424], ["Zn", 0.0311, 0.3697, 0.9454], ["O", 0.838, 0.2273, 0.8358], ["Ti", 0.3221, 0.9705, 0.6479], ["Zn", 0.6796, 0.2405, 0.821], ["O", 0.245, 0.71, 0.8687], ["O", 0.7958, 0.8004, 0.9068], ["O", 0.3593, 0.3764, 0.6648], ["Ti", 0.7497, 0.3999, 0.753], ["Zn", 0.2607, 0.6501, 0.6841], ["O", 0.9352, 0.6174, 0.669], ["O", 0.6623, 0.3439, 0.9613], ["O", 0.3478, 0.8317, 0.6641], ["O", 0.0677, 0.7215, 0.9121], ["O", 0.478, 0.639, 0.9113], ["O", 0.0017, 0.0109, 0.9608], ["O", 0.1638, 0.1787, 0.9104], ["O", 0.653, 0.9838, 0.6646], ["O", 0.8531, 0.2067, 0.9582], ["Zn", 0.563, 0.7002, 0.6954], ["O", 0.1635, 0.3617, 0.724], ["Ti", 0.77, 0.3919, 0.8872], ["O", 0.094, 0.1367, 0.6731], ["Ti", 0.4943, 0.8252, 0.6399], ["O", 0.8471, 0.5596, 0.7232], ["O", 0.2963, 0.1553, 0.7174], ["O", 0.4985, 0.5044, 0.6191], ["Zn", 0.0235, 0.6818, 0.9502], ["O", 0.377, 0.3838, 0.7616], ["Ti", 0.1623, 0.1634, 0.9459], ["O", 0.8368, 0.195, 0.6233], ["Zn", 0.0533, 0.4369, 0.7306], ["O", 0.8436, 0.6677, 0.6184], ["O", 0.112, 0.6098, 0.7099], ["Zn", 0.774, 0.0165, 0.8441], ["Ti", 0.6373, 0.8643, 0.777], ["O", 0.36, 0.6574, 0.9639], ["O", 0.1923, 0.966, 0.6696], ["O", 0.122, 0.0075, 0.7713], ["O", 0.9409, 0.4465, 0.7583], ["O", 0.9997, 0.5233, 0.6197], ["Zn", 0.3417, 0.4965, 0.7372], ["O", 0.2001, 0.7368, 0.758], ["Zn", 0.3381, 0.0007, 0.944], ["Ti", 0.3645, 0.5362, 0.9396], ["Ti", 0.0328, 0.9555, 0.8452], ["Ti", 0.9972, 0.3826, 0.8463], ["O", 0.9258, 0.8651, 0.8151], ["O", 0.4727, 0.9722, 0.62], ["Ti", 0.3389, 0.4914, 0.6407], ["O", 0.1846, 0.3303, 0.9626], ["O", 0.6933, 0.964, 0.7348], ["Zn", 0.2102, 0.5399, 0.885], ["Zn", 0.981, 0.3741, 0.6461], ["O", 0.4045, 0.6685, 0.7183], ["Zn", 0.8147, 0.0117, 0.6386], ["Ti", 0.3398, 0.0759, 0.8207], ["Zn", 0.6738, 0.5065, 0.9448], ["O", 0.6696, 0.8525, 0.9611], ["O", 0.7983, 0.8361, 0.7607], ["Ti", 0.5258, 0.498, 0.784], ["O", 0.7579, 0.5232, 0.9065], ["Zn", 0.8288, 0.8493, 0.9457], ["O", 0.6398, 0.3306, 0.6216], ["Ti", 0.9969, 0.6739, 0.6356], ["Zn", 0.3832, 0.8073, 0.7401], ["Zn", 0.6714, 0.1907, 0.6459], ["Zn", 0.0487, 0.5916, 0.7857], ["Ti", 0.6325, 0.7469, 0.8875], ["O", 0.2166, 0.1144, 0.8399], ["O", 0.0227, 0.8025, 0.8627], ["O", 0.9722, 0.0134, 0.62], ["O", 0.3844, 0.1086, 0.7824], ["Zn", 0.4671, 0.1614, 0.8828], ["O", 0.1708, 0.4701, 0.6629], ["O", 0.7025, 0.3992, 0.8519], ["O", 0.1943, 0.4628, 0.9199], ["O", 0.4242, 0.3178, 0.8751], ["Zn", 0.6722, 0.5244, 0.6346], ["O", 0.6517, 0.854, 0.6189], ["Ti", 0.0346, 0.6925, 0.7312], ["O", 0.9717, 0.7087, 0.7713], ["O", 0.196, 0.3426, 0.6186], ["Zn", 0.5078, 0.8469, 0.9464], ["O", 0.6501, 0.2269, 0.903], ["O", 0.4878, 0.4068, 0.8173], ["O", 0.6414, 0.8899, 0.8709], ["O", 0.1619, 0.8299, 0.621], ["O", 0.9504, 0.4317, 0.8793], ["O", 0.46, 0.6664, 0.6626], ["O", 0.8237, 0.3315, 0.6722], ["O", 0.1514, 0.3757, 0.858], ["Zn", 0.2323, 0.9017, 0.777], ["O", 0.228, 0.8869, 0.8185], ["Zn", 0.461, 0.2881, 0.6481], ["Ti", 0.5565, 0.4419, 0.8524], ["O", 0.6163, 0.6213, 0.8602], ["Zn", 0.1506, 0.1482, 0.6353], ["O", 0.4819, 0.1351, 0.6656], ["O", 0.3667, 0.8137, 0.9206], ["O", 0.995, 0.048, 0.721], ["O", 0.9492, 0.0378, 0.8589], ["O", 0.3158, 0.1395, 0.6217], ["Zn", 0.6811, 0.1968, 0.9443], ["Ti", 0.8198, 0.9116, 0.7252], ["Ti", 0.2467, 0.8196, 0.8987], ["O", 0.5381, 0.6668, 0.782], ["Zn", 0.9087, 0.7211, 0.8959], ["O", 0.7202, 0.9586, 0.8059], ["O", 0.6744, 0.4973, 0.7691], ["O", 0.0081, 0.5123, 0.9627], ["O", 0.5144, 0.0232, 0.9605], ["O", 0.7519, 0.7895, 0.6975], ["O", 0.3131, 0.1547, 0.9606], ["Ti", 0.7838, 0.4577, 0.6891], ["O", 0.3172, 0.0121, 0.9017], ["O", 0.1823, 0.8507, 0.9636], ["Zn", 0.2129, 0.2453, 0.8728], ["Zn", 0.5407, 0.0862, 0.7634], ["Zn", 0.279, 0.1807, 0.7574], ["O", 0.359, 0.668, 0.618], ["O", 0.4712, 0.0068, 0.7248], ["O", 0.4964, 0.1301, 0.8404]]}, "structure_after_r2scan": {"lattice_angstrom": [[9.567, 5.524, 0.0], [-9.567, 5.524, 0.0], [0.0, 0.0, 48.215]], "sites_fractional": [["Ga", 0.9973, 0.4987, 0.581], ["Ga", 0.1661, 0.8332, 0.5822], ["Ga", 0.9919, 0.9974, 0.5827], ["Ga", 0.167, 0.3309, 0.5814], ["Ga", 0.3311, 0.6632, 0.5802], ["Ga", 0.3295, 0.1619, 0.5837], ["Ga", 0.4955, 0.4974, 0.581], ["Ga", 0.6616, 0.8314, 0.5802], ["Ga", 0.4942, 0.9935, 0.5816], ["Ga", 0.6588, 0.3277, 0.5832], ["Ga", 0.8315, 0.6653, 0.58], ["Ga", 0.8321, 0.1689, 0.5835], ["N", 0.1642, 0.6659, 0.5686], ["N", 0.3302, 0.9981, 0.5687], ["N", 0.1633, 0.1616, 0.5692], ["N", 0.3308, 0.4971, 0.5674], ["N", 0.4956, 0.8305, 0.5671], ["N", 0.4941, 0.3288, 0.569], ["N", 0.6645, 0.6648, 0.5684], ["N", 0.8287, 0.0012, 0.5686], ["N", 0.6628, 0.1633, 0.5698], ["N", 0.8278, 0.4947, 0.5687], ["N", 0.9988, 0.8333, 0.569], ["N", 0.9994, 0.3328, 0.5692], ["Ga", 0.1666, 0.667, 0.528], ["Ga", 0.333, 0.0002, 0.5283], ["Ga", 0.1667, 0.1658, 0.5286], ["Ga", 0.333, 0.4995, 0.5275], ["Ga", 0.4995, 0.8334, 0.5274], ["Ga", 0.499, 0.3321, 0.5285], ["Ga", 0.6662, 0.6664, 0.5278], ["Ga", 0.8332, 0.0009, 0.5283], ["Ga", 0.6664, 0.1663, 0.5288], ["Ga", 0.8321, 0.4986, 0.5281], ["Ga", 0.0005, 0.8342, 0.5282], ["Ga", 0.9999, 0.3329, 0.5284], ["N", 0.0, 0.5, 0.5148], ["N", 0.1667, 0.8333, 0.5148], ["N", 0.0, 0.0, 0.5148], ["N", 0.1667, 0.3333, 0.5148], ["N", 0.3333, 0.6667, 0.5148], ["N", 0.3333, 0.1667, 0.5148], ["N", 0.5, 0.5, 0.5148], ["N", 0.6667, 0.8333, 0.5148], ["N", 0.5, 0.0, 0.5148], ["N", 0.6667, 0.3333, 0.5148], ["N", 0.8333, 0.6667, 0.5148], ["N", 0.8333, 0.1667, 0.5148], ["Ga", 0.0, 0.5, 0.4742], ["Ga", 0.1667, 0.8333, 0.4742], ["Ga", 0.0, 0.0, 0.4742], ["Ga", 0.1667, 0.3333, 0.4742], ["Ga", 0.3333, 0.6667, 0.4742], ["Ga", 0.3333, 0.1667, 0.4742], ["Ga", 0.5, 0.5, 0.4742], ["Ga", 0.6667, 0.8333, 0.4742], ["Ga", 0.5, 0.0, 0.4742], ["Ga", 0.6667, 0.3333, 0.4742], ["Ga", 0.8333, 0.6667, 0.4742], ["Ga", 0.8333, 0.1667, 0.4742], ["N", 0.1667, 0.6667, 0.4609], ["N", 0.3333, 1.0, 0.4609], ["N", 0.1667, 0.1667, 0.4609], ["N", 0.3333, 0.5, 0.4609], ["N", 0.5, 0.8333, 0.4609], ["N", 0.5, 0.3333, 0.4609], ["N", 0.6667, 0.6667, 0.4609], ["N", 0.8333, 1.0, 0.4609], ["N", 0.6667, 0.1667, 0.4609], ["N", 0.8333, 0.5, 0.4609], ["N", 0.0, 0.8333, 0.4609], ["N", 1.0, 0.3333, 0.4609], ["Ga", 0.1667, 0.6667, 0.4203], ["Ga", 0.3333, 1.0, 0.4203], ["Ga", 0.1667, 0.1667, 0.4203], ["Ga", 0.3333, 0.5, 0.4203], ["Ga", 0.5, 0.8333, 0.4203], ["Ga", 0.5, 0.3333, 0.4203], ["Ga", 0.6667, 0.6667, 0.4203], ["Ga", 0.8333, 1.0, 0.4203], ["Ga", 0.6667, 0.1667, 0.4203], ["Ga", 0.8333, 0.5, 0.4203], ["Ga", 0.0, 0.8333, 0.4203], ["Ga", 1.0, 0.3333, 0.4203], ["N", 0.0, 0.5, 0.4071], ["N", 0.1667, 0.8333, 0.4071], ["N", 0.0, 0.0, 0.4071], ["N", 0.1667, 0.3333, 0.4071], ["N", 0.3333, 0.6667, 0.4071], ["N", 0.3333, 0.1667, 0.4071], ["N", 0.5, 0.5, 0.4071], ["N", 0.6667, 0.8333, 0.4071], ["N", 0.5, 0.0, 0.4071], ["N", 0.6667, 0.3333, 0.4071], ["N", 0.8333, 0.6667, 0.4071], ["N", 0.8333, 0.1667, 0.4071], ["Ga", 0.0, 0.5, 0.3665], ["Ga", 0.1667, 0.8333, 0.3665], ["Ga", 0.0, 0.0, 0.3665], ["Ga", 0.1667, 0.3333, 0.3665], ["Ga", 0.3333, 0.6667, 0.3665], ["Ga", 0.3333, 0.1667, 0.3665], ["Ga", 0.5, 0.5, 0.3665], ["Ga", 0.6667, 0.8333, 0.3665], ["Ga", 0.5, 0.0, 0.3665], ["Ga", 0.6667, 0.3333, 0.3665], ["Ga", 0.8333, 0.6667, 0.3665], ["Ga", 0.8333, 0.1667, 0.3665], ["N", 0.1667, 0.6667, 0.3532], ["N", 0.3333, 1.0, 0.3532], ["N", 0.1667, 0.1667, 0.3532], ["N", 0.3333, 0.5, 0.3532], ["N", 0.5, 0.8333, 0.3532], ["N", 0.5, 0.3333, 0.3532], ["N", 0.6667, 0.6667, 0.3532], ["N", 0.8333, 1.0, 0.3532], ["N", 0.6667, 0.1667, 0.3532], ["N", 0.8333, 0.5, 0.3532], ["N", 0.0, 0.8333, 0.3532], ["N", 1.0, 0.3333, 0.3532], ["H", 0.3333, 1.0, 0.332], ["H", 0.1667, 0.1667, 0.332], ["H", 0.3333, 0.5, 0.332], ["H", 0.5, 0.8333, 0.332], ["H", 0.6667, 0.6667, 0.332], ["H", 0.6667, 0.1667, 0.332], ["H", 0.8333, 0.5, 0.332], ["H", 0.0, 0.8333, 0.332], ["H", 1.0, 0.3333, 0.332], ["Ga", 0.0027, 0.5027, 0.0004], ["Ga", 0.1739, 0.8393, 0.001], ["Ga", 0.0016, 0.0005, 0.0005], ["Ga", 0.1722, 0.3347, 0.0022], ["Ga", 0.3351, 0.6669, 0.0022], ["Ga", 0.3375, 0.1686, 0.9999], ["Ga", 0.5018, 0.5006, 0.999], ["Ga", 0.6683, 0.8369, 0.9995], ["Ga", 0.5065, 0.0067, 0.9998], ["Ga", 0.6701, 0.3367, 0.9996], ["Ga", 0.8369, 0.6698, 0.0002], ["Ga", 0.8402, 0.1727, 0.9971], ["N", 0.1701, 0.6695, 0.014], ["N", 0.3411, 0.006, 0.0137], ["N", 0.1694, 0.1659, 0.0136], ["N", 0.3378, 0.5007, 0.0142], ["N", 0.5024, 0.8376, 0.0132], ["N", 0.5017, 0.3353, 0.013], ["N", 0.6679, 0.6686, 0.0126], ["N", 0.8364, 0.0048, 0.0125], ["N", 0.6741, 0.1711, 0.0126], ["N", 0.8359, 0.5033, 0.0135], ["N", 0.0031, 0.8359, 0.0136], ["N", 0.0048, 0.3357, 0.0131], ["Ga", 0.1667, 0.6668, 0.054], ["Ga", 0.3348, 0.0011, 0.0539], ["Ga", 0.1671, 0.1661, 0.054], ["Ga", 0.3344, 0.4999, 0.0543], ["Ga", 0.5008, 0.8346, 0.0537], ["Ga", 0.5002, 0.3337, 0.0535], ["Ga", 0.6666, 0.6667, 0.0533], ["Ga", 0.8337, 0.0014, 0.0532], ["Ga", 0.6682, 0.1674, 0.0532], ["Ga", 0.8334, 0.5004, 0.0537], ["Ga", 0.0001, 0.8335, 0.0539], ["Ga", 0.9997, 0.3331, 0.0536], ["N", 0.0, 0.5, 0.0671], ["N", 0.1667, 0.8333, 0.0671], ["N", 0.0, 0.0, 0.0671], ["N", 0.1667, 0.3333, 0.0671], ["N", 0.3333, 0.6667, 0.0671], ["N", 0.3333, 0.1667, 0.0671], ["N", 0.5, 0.5, 0.0671], ["N", 0.6667, 0.8333, 0.0671], ["N", 0.5, 0.0, 0.0671], ["N", 0.6667, 0.3333, 0.0671], ["N", 0.8333, 0.6667, 0.0671], ["N", 0.8333, 0.1667, 0.0671], ["Ga", 0.0, 0.5, 0.1077], ["Ga", 0.1667, 0.8333, 0.1077], ["Ga", 0.0, 0.0, 0.1077], ["Ga", 0.1667, 0.3333, 0.1077], ["Ga", 0.3333, 0.6667, 0.1077], ["Ga", 0.3333, 0.1667, 0.1077], ["Ga", 0.5, 0.5, 0.1077], ["Ga", 0.6667, 0.8333, 0.1077], ["Ga", 0.5, 0.0, 0.1077], ["Ga", 0.6667, 0.3333, 0.1077], ["Ga", 0.8333, 0.6667, 0.1077], ["Ga", 0.8333, 0.1667, 0.1077], ["N", 0.1667, 0.6667, 0.121], ["N", 0.3333, 1.0, 0.121], ["N", 0.1667, 0.1667, 0.121], ["N", 0.3333, 0.5, 0.121], ["N", 0.5, 0.8333, 0.121], ["N", 0.5, 0.3333, 0.121], ["N", 0.6667, 0.6667, 0.121], ["N", 0.8333, 1.0, 0.121], ["N", 0.6667, 0.1667, 0.121], ["N", 0.8333, 0.5, 0.121], ["N", 0.0, 0.8333, 0.121], ["N", 1.0, 0.3333, 0.121], ["Ga", 0.1667, 0.6667, 0.1616], ["Ga", 0.3333, 1.0, 0.1616], ["Ga", 0.1667, 0.1667, 0.1616], ["Ga", 0.3333, 0.5, 0.1616], ["Ga", 0.5, 0.8333, 0.1616], ["Ga", 0.5, 0.3333, 0.1616], ["Ga", 0.6667, 0.6667, 0.1616], ["Ga", 0.8333, 1.0, 0.1616], ["Ga", 0.6667, 0.1667, 0.1616], ["Ga", 0.8333, 0.5, 0.1616], ["Ga", 0.0, 0.8333, 0.1616], ["Ga", 1.0, 0.3333, 0.1616], ["N", 0.0, 0.5, 0.1749], ["N", 0.1667, 0.8333, 0.1749], ["N", 0.0, 0.0, 0.1749], ["N", 0.1667, 0.3333, 0.1749], ["N", 0.3333, 0.6667, 0.1749], ["N", 0.3333, 0.1667, 0.1749], ["N", 0.5, 0.5, 0.1749], ["N", 0.6667, 0.8333, 0.1749], ["N", 0.5, 0.0, 0.1749], ["N", 0.6667, 0.3333, 0.1749], ["N", 0.8333, 0.6667, 0.1749], ["N", 0.8333, 0.1667, 0.1749], ["Ga", 0.0, 0.5, 0.2155], ["Ga", 0.1667, 0.8333, 0.2155], ["Ga", 0.0, 0.0, 0.2155], ["Ga", 0.1667, 0.3333, 0.2155], ["Ga", 0.3333, 0.6667, 0.2155], ["Ga", 0.3333, 0.1667, 0.2155], ["Ga", 0.5, 0.5, 0.2155], ["Ga", 0.6667, 0.8333, 0.2155], ["Ga", 0.5, 0.0, 0.2155], ["Ga", 0.6667, 0.3333, 0.2155], ["Ga", 0.8333, 0.6667, 0.2155], ["Ga", 0.8333, 0.1667, 0.2155], ["N", 0.1667, 0.6667, 0.2287], ["N", 0.3333, 1.0, 0.2287], ["N", 0.1667, 0.1667, 0.2287], ["N", 0.3333, 0.5, 0.2287], ["N", 0.5, 0.8333, 0.2287], ["N", 0.5, 0.3333, 0.2287], ["N", 0.6667, 0.6667, 0.2287], ["N", 0.8333, 1.0, 0.2287], ["N", 0.6667, 0.1667, 0.2287], ["N", 0.8333, 0.5, 0.2287], ["N", 0.0, 0.8333, 0.2287], ["N", 1.0, 0.3333, 0.2287], ["H", 0.3333, 1.0, 0.2499], ["H", 0.1667, 0.1667, 0.2499], ["H", 0.3333, 0.5, 0.2499], ["H", 0.5, 0.8333, 0.2499], ["H", 0.6667, 0.6667, 0.2499], ["H", 0.6667, 0.1667, 0.2499], ["H", 0.8333, 0.5, 0.2499], ["H", 0.0, 0.8333, 0.2499], ["H", 1.0, 0.3333, 0.2499], ["Zn", 0.173, 0.3112, 0.6873], ["Ti", 0.1304, 0.022, 0.701], ["O", 0.6863, 0.2169, 0.7768], ["Zn", 0.612, 0.0081, 0.6958], ["O", 0.0694, 0.8383, 0.7164], ["O", 0.4958, 0.4901, 0.9599], ["Ti", 0.9532, 0.869, 0.7759], ["Zn", 0.4649, 0.1441, 0.7069], ["O", 0.6371, 0.4457, 0.6723], ["O", 0.8424, 0.6786, 0.9614], ["O", 0.0451, 0.5353, 0.8229], ["O", 0.5238, 0.8647, 0.7674], ["O", 0.6531, 0.2918, 0.7201], ["Zn", 0.1259, 0.7186, 0.8421], ["Zn", 0.0323, 0.3664, 0.9456], ["O", 0.8409, 0.2184, 0.839], ["Ti", 0.3201, 0.9582, 0.6477], ["Zn", 0.6684, 0.1507, 0.8162], ["O", 0.247, 0.7041, 0.8687], ["O", 0.7976, 0.7918, 0.9074], ["O", 0.3532, 0.3639, 0.6654], ["Ti", 0.7465, 0.3739, 0.7535], ["Zn", 0.2533, 0.6387, 0.6844], ["O", 0.934, 0.6053, 0.6696], ["O", 0.6623, 0.3389, 0.962], ["O", 0.3446, 0.819, 0.6639], ["O", 0.0748, 0.7297, 0.9115], ["O", 0.4853, 0.6347, 0.9138], ["O", 0.0032, 0.0092, 0.9612], ["O", 0.1655, 0.1738, 0.9106], ["O", 0.6498, 0.9763, 0.6602], ["O", 0.8556, 0.2051, 0.9588], ["Zn", 0.557, 0.697, 0.6958], ["O", 0.1556, 0.3424, 0.7253], ["Ti", 0.7804, 0.393, 0.8885], ["O", 0.0852, 0.1219, 0.675], ["Ti", 0.4901, 0.8119, 0.6387], ["O", 0.8447, 0.5402, 0.7233], ["O", 0.296, 0.1411, 0.7183], ["O", 0.4952, 0.4951, 0.6194], ["Zn", 0.0266, 0.6804, 0.9493], ["O", 0.3818, 0.379, 0.7628], ["Ti", 0.1639, 0.1604, 0.9461], ["O", 0.8375, 0.1891, 0.6225], ["Zn", 0.05, 0.4232, 0.7327], ["O", 0.8394, 0.6583, 0.6191], ["O", 0.1178, 0.6012, 0.7131], ["Zn", 0.7771, 0.0182, 0.8522], ["Ti", 0.6359, 0.8365, 0.7894], ["O", 0.362, 0.6517, 0.9647], ["O", 0.1946, 0.9599, 0.6701], ["O", 0.1284, 0.0061, 0.7725], ["O", 0.9398, 0.4398, 0.7603], ["O", 0.9963, 0.515, 0.6199], ["Zn", 0.3371, 0.4773, 0.7371], ["O", 0.1988, 0.7391, 0.7605], ["Zn", 0.3402, 0.9989, 0.944], ["Ti", 0.3641, 0.5288, 0.9409], ["Ti", 0.0326, 0.9476, 0.8428], ["Ti", 0.9994, 0.3796, 0.8463], ["O", 0.9192, 0.8706, 0.8115], ["O", 0.4634, 0.9582, 0.6194], ["Ti", 0.3375, 0.4805, 0.641], ["O", 0.1878, 0.3278, 0.9631], ["O", 0.7523, 0.0738, 0.7254], ["Zn", 0.1973, 0.5302, 0.8857], ["Zn", 0.9797, 0.3643, 0.6457], ["O", 0.3954, 0.6477, 0.7187], ["Zn", 0.8117, 0.0023, 0.6368], ["Ti", 0.3497, 0.0848, 0.822], ["Zn", 0.6769, 0.5035, 0.9456], ["O", 0.6724, 0.8495, 0.9615], ["O", 0.7895, 0.8808, 0.7645], ["Ti", 0.527, 0.47, 0.7875], ["O", 0.7722, 0.5223, 0.9092], ["Zn", 0.8316, 0.846, 0.9459], ["O", 0.6362, 0.3202, 0.6214], ["Ti", 0.9925, 0.6639, 0.6361], ["Zn", 0.3678, 0.7852, 0.7396], ["Zn", 0.6713, 0.183, 0.6443], ["Zn", 0.0375, 0.5937, 0.7868], ["Ti", 0.6321, 0.7384, 0.8894], ["O", 0.2159, 0.1117, 0.8415], ["O", 0.0118, 0.79, 0.8597], ["O", 0.9718, 0.0049, 0.6203], ["O", 0.3889, 0.1106, 0.7845], ["Zn", 0.4826, 0.1552, 0.8826], ["O", 0.1668, 0.4594, 0.6636], ["O", 0.7093, 0.4095, 0.8556], ["O", 0.1955, 0.4576, 0.9203], ["O", 0.4303, 0.3095, 0.8772], ["Zn", 0.6681, 0.5114, 0.6346], ["O", 0.6472, 0.84, 0.618], ["Ti", 0.0293, 0.6817, 0.732], ["O", 0.9602, 0.7094, 0.7696], ["O", 0.1918, 0.3339, 0.6192], ["Zn", 0.5112, 0.8422, 0.9461], ["O", 0.6612, 0.224, 0.9036], ["O", 0.4774, 0.3701, 0.8192], ["O", 0.6391, 0.8897, 0.877], ["O", 0.1573, 0.8217, 0.6214], ["O", 0.9627, 0.4346, 0.8799], ["O", 0.4593, 0.6572, 0.6624], ["O", 0.8203, 0.3192, 0.6715], ["O", 0.1496, 0.3674, 0.8582], ["Zn", 0.242, 0.9084, 0.7786], ["O", 0.23, 0.8934, 0.8199], ["Zn", 0.4585, 0.2761, 0.6498], ["Ti", 0.5573, 0.4338, 0.8542], ["O", 0.6083, 0.6132, 0.8612], ["Zn", 0.1473, 0.1375, 0.6369], ["O", 0.4816, 0.122, 0.6658], ["O", 0.3636, 0.7996, 0.9216], ["O", 0.0016, 0.0287, 0.726], ["O", 0.9471, 0.0181, 0.8603], ["O", 0.3136, 0.133, 0.6224], ["Zn", 0.6833, 0.1933, 0.9444], ["Ti", 0.8181, 0.9537, 0.7277], ["Ti", 0.2551, 0.817, 0.8987], ["O", 0.5614, 0.6457, 0.7942], ["Zn", 0.9116, 0.7174, 0.8945], ["O", 0.6778, 0.9662, 0.8153], ["O", 0.675, 0.4659, 0.7724], ["O", 0.0112, 0.5113, 0.9627], ["O", 0.516, 0.0187, 0.9606], ["O", 0.7386, 0.8134, 0.704], ["O", 0.3138, 0.1511, 0.961], ["Ti", 0.7778, 0.4402, 0.6894], ["O", 0.331, 0.0096, 0.9019], ["O", 0.1837, 0.8489, 0.9637], ["Zn", 0.2169, 0.2387, 0.873], ["Zn", 0.6062, 0.0604, 0.753], ["Zn", 0.29, 0.176, 0.7584], ["O", 0.3529, 0.6551, 0.6178], ["O", 0.4678, 0.9779, 0.7221], ["O", 0.5059, 0.1204, 0.8406]]}, "definitions": "The barrier for holes is the channel's valence edge less the insulator's, and that for electrons is the insulator's conduction edge less the channel's. By our own rule, the glass's valence edge passes over one filled level for every 20 anions, which in oxides usually puts it 0.2 to 0.7 eV under the highest, and with nitrogen can put it further. Its conduction edge passes over up to as many empty levels that are spread over fewer than ten atoms.", "run_times": ["r²SCAN and HSE06 on the channel's crystal (4 atoms): 11 s on 16 vCPUs (Intel Xeon).", "melt, quench and vibrations of the glass with PET-MAD, 6 runs (120 atoms): 2,623 to 2,769 s each on 4 vCPUs (AMD EPYC).", "r²SCAN relaxation of the glass in the DFT code, 6 runs (120 atoms): 228 to 1,535 s each on 16 vCPUs (AMD EPYC, Intel Xeon).", "levels of the glass in the DFT code, once with HSE06 and twice with dielectric-dependent PBE0, 6 runs (120 atoms): 412 to 1,030 s each on 16 vCPUs (AMD EPYC, Intel Xeon).", "melt and quench of the insulator on the channel with PET-MAD, 10 runs (304 atoms): 596 to 3,582 s each on 16 vCPUs (AMD EPYC, Intel Xeon).", "r²SCAN relaxation of the stack in the DFT code, 10 runs (394 atoms): 591 to 1,697 s each on 16 vCPUs (Intel Xeon)."]}